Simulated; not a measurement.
{"material": "amorphous SiO₂/largely crystalline HfO₂ with an oxide layer of 50% Ce and 50% W", "family": "dipole layers between amorphous silica and largely crystalline hafnia", "design": {"dopant": "Ce", "codopant": "W", "share": 50}, "added_cations_1e14_per_cm2": {"Ce": 3.63, "W": 3.63}, "method": "Learned potentials made this structure. NEP89 quenched the two films, and PET-MAD relaxed them, and then, with every mass set to 25 u, melted the middle of the stack at 5000 K, held it at 3200 K for 4.5 ps, cooled it to 1400 K in 9 ps and then to 100 K, and relaxed it. r²SCAN at 500 eV (PAW, Γ point, dipole correction) then relaxed it for up to 12 steps, towards 0.12 eV/Å. Atoms tagged 0 stayed where the potentials put them, and those tagged 2 moved as one body. The undoped stacks' and crystalline oxides' values were calculated beforehand in the DFT code, with the same PAW files. A threshold shift is the vacuum step of a blank, which is the same stack with a layer of HfO₂, less this stack's.", "check_against_measurements": "This method missed its check: for six elements, differences between mean shifts were 0.32 V off, where 0.25 was allowed and predicting no change gives 0.44. That supports a large change's direction, and not its size. The other quantities are unchecked. No measured shift was compared for Ce. No measured shift was compared for W.", "limits": "There is no silicon channel, gate metal or fixed charge, and the layer was put at the interface by hand. The potentials have no explicit long-range electrostatics. PET-MAD's energies favour large dipoles more than r²SCAN's do, so it probably exaggerates differences between layers. The slab's free faces can set its gap. The melt's height is fixed by an assumed volume for each oxide, which the added thickness mostly repeats.", "note": "This is one small glass. Its step scatters from glass to glass by 0.6 to 1.2 V, depending on the layer, so only the mean of many is a prediction. A state's shares are as the DFT code divides it among the atoms, and another division would give other shares.", "zero_of_the_shifts": "The blank only adds HfO₂ to HfO₂, which should shift nothing, yet its vacuum step lies 0.26 ± 0.05 V from that of the stack with no layer, for an unknown cause. So the zero of these shifts is unsure by about that much, and those from the blank were mostly more negative than the measured ones.", "threshold_shift_of_all_cells_V": {"mean": -0.465, "standard_error": 0.059, "cells": 124, "mean_from_the_stack_with_no_layer": -0.196}, "r2SCAN": {"vacuum_step_hafnia_less_silica_eV": -0.721, "slab_gap_eV": 1.081, "highest_filled_state_shares": {"Si": 0.0, "O": 0.93, "Hf": 0.05, "W": 0.0, "Ce": 0.02}, "lowest_empty_state_shares": {"Si": 0.0, "O": 0.03, "Hf": 0.0, "W": 0.0, "Ce": 0.97}, "threshold_shift_V": -1.301, "largest_force_left_eV_per_angstrom": 0.054, "dopants": {"Ce": {"effective_coordination_number": 3.68, "oxygen_bond_angstrom": 2.131, "share_of_its_oxygens_on_Si": 0.25, "share_of_its_oxygens_on_Hf": 0.5}, "W": {"effective_coordination_number": 4.82, "oxygen_bond_angstrom": 1.857, "share_of_its_oxygens_on_Si": 0.3, "share_of_its_oxygens_on_Hf": 0.4}}, "Si_O_Si_bridges": 42, "oxygens_on_one_Si": 12, "O_O_bonds": 0}, "structure_from_the_learned_potentials": {"cell_angstrom": [10.5, 10.5, 30.0], "elements": "Si O Si O Si O Si Si O O O Si O Si O O O Si O O O O Si O Si O O O O Si O O O O O O Si Si Si Si Si O O O O O Si O O O O O O O O O Si O O O Si Si O O O Si O Si O O Si Si O O Hf Hf O O Hf O Hf O O O O Hf Hf O Hf O Hf O O Hf O O O O O Hf O Hf O O O O Hf O O O O Hf O O Hf O O Hf Hf O O Hf O Hf Hf O Hf O O O Hf O O O Hf O O O O O O Hf Hf O W O W O W O Ce O O O O O O O O W O O O O Ce Ce O O O Ce O O", "tags": "0101000011111101111111011001100100101110100001111000001000010100110100101212211221211221122211122111212111112212111122111222121212212212221212221111111111111111111111111111", "positions_angstrom": [[3.743, 9.258, 7.183], [5.166, 1.563, 10.919], [0.996, 9.025, 6.341], [2.872, 2.43, 10.107], [5.669, 6.847, 7.349], [3.729, 0.395, 7.396], [1.188, 6.043, 6.022], [9.689, 3.949, 5.791], [9.294, 9.408, 14.631], [8.114, 9.549, 12.414], [9.828, 3.699, 12.152], [8.704, 0.979, 9.195], [0.521, 8.151, 13.346], [0.333, 4.708, 11.388], [6.398, 7.084, 8.774], [4.426, 6.686, 16.064], [3.117, 0.255, 11.728], [8.688, 0.032, 13.654], [0.169, 4.52, 9.799], [8.649, 9.963, 9.789], [1.839, 4.41, 11.722], [0.828, 1.706, 11.372], [3.985, 4.706, 6.143], [7.573, 0.929, 14.344], [2.138, 1.146, 10.72], [5.349, 4.508, 5.218], [6.988, 3.467, 7.051], [8.901, 1.922, 10.476], [4.448, 3.924, 16.996], [10.188, 5.199, 8.456], [9.614, 4.097, 7.418], [6.103, 9.408, 10.683], [8.946, 6.193, 8.741], [3.477, 3.138, 6.382], [0.031, 6.28, 11.811], [4.702, 2.614, 8.464], [4.351, 1.238, 12.3], [7.67, 9.223, 10.846], [4.463, 2.739, 10.044], [4.295, 1.884, 7.079], [9.844, 2.126, 11.774], [2.595, 9.152, 6.034], [4.532, 5.652, 7.394], [8.241, 4.316, 5.085], [0.747, 9.041, 7.952], [4.878, 4.11, 10.807], [1.21, 7.429, 12.057], [8.068, 7.628, 10.762], [1.404, 8.229, 10.581], [8.18, 1.117, 6.047], [0.695, 7.567, 5.675], [9.844, 1.242, 8.056], [0.072, 10.287, 5.853], [0.232, 5.026, 5.204], [1.762, 0.114, 9.56], [2.716, 5.594, 5.618], [6.854, 4.629, 5.9], [5.634, 1.477, 6.267], [7.288, 1.22, 8.458], [7.796, 5.585, 12.874], [9.772, 1.103, 6.405], [6.016, 0.768, 14.662], [5.046, 8.304, 6.846], [3.22, 8.6, 8.576], [7.342, 5.083, 10.336], [7.65, 6.486, 9.643], [6.85, 6.189, 6.41], [1.733, 9.06, 9.216], [0.929, 5.877, 7.633], [10.278, 2.436, 5.607], [4.787, 2.351, 16.65], [7.044, 1.832, 6.962], [5.441, 2.184, 15.167], [3.034, 3.09, 22.902], [0.384, 5.0, 19.443], [1.785, 6.582, 24.488], [5.888, 4.837, 24.912], [2.472, 4.562, 15.007], [2.901, 10.125, 20.801], [0.638, 4.833, 24.915], [1.785, 3.085, 24.488], [4.314, 1.202, 21.275], [8.283, 3.084, 22.903], [5.722, 6.584, 20.005], [3.659, 2.491, 12.97], [9.697, 8.333, 23.384], [7.035, 3.085, 24.489], [1.296, 4.785, 17.73], [3.258, 3.117, 20.849], [0.64, 8.333, 24.909], [4.447, 8.337, 23.384], [5.562, 10.086, 23.099], [4.312, 4.867, 21.336], [10.459, 8.368, 19.223], [7.089, 4.398, 20.109], [0.64, 1.335, 24.911], [8.282, 6.588, 22.902], [6.314, 9.812, 20.153], [5.248, 0.344, 13.278], [5.528, 1.056, 19.487], [3.081, 4.838, 24.86], [8.229, 6.979, 17.166], [0.311, 6.581, 23.099], [1.799, 8.879, 18.158], [4.687, 3.033, 19.482], [4.859, 8.195, 13.76], [8.131, 10.182, 20.699], [1.029, 9.778, 20.357], [0.313, 3.085, 23.098], [3.031, 10.084, 22.901], [9.481, 6.784, 15.282], [9.698, 4.833, 23.385], [9.506, 4.915, 21.225], [3.688, 5.854, 18.689], [8.472, 3.166, 20.79], [9.94, 3.083, 19.346], [8.332, 1.338, 24.86], [1.784, 10.083, 24.486], [0.254, 1.193, 19.53], [7.25, 1.629, 20.324], [7.87, 8.091, 18.715], [9.698, 1.336, 23.385], [5.889, 1.335, 24.914], [7.033, 6.586, 24.487], [2.868, 5.389, 16.745], [3.082, 8.335, 24.859], [3.202, 6.453, 20.586], [3.082, 1.337, 24.854], [3.705, 10.498, 18.91], [8.329, 4.836, 24.857], [4.447, 4.836, 23.385], [3.487, 1.356, 16.655], [8.333, 8.336, 24.86], [8.282, 10.087, 22.903], [5.504, 4.862, 18.818], [5.561, 3.086, 23.1], [3.032, 6.586, 22.902], [5.89, 8.338, 24.911], [2.697, 6.959, 12.393], [0.309, 10.084, 23.099], [3.766, 8.337, 21.159], [4.45, 1.335, 23.383], [7.036, 10.085, 24.49], [5.561, 6.587, 23.097], [2.598, 10.272, 17.312], [10.05, 8.391, 17.084], [6.448, 4.562, 11.956], [9.558, 6.36, 18.76], [0.428, 8.305, 15.467], [5.878, 1.688, 17.647], [7.69, 6.622, 20.45], [1.657, 7.107, 15.854], [5.406, 6.669, 11.449], [9.634, 1.135, 13.011], [1.269, 6.936, 19.999], [6.986, 5.554, 17.658], [1.406, 9.797, 15.682], [9.54, 1.302, 21.295], [6.946, 7.624, 15.606], [5.185, 8.209, 15.469], [1.94, 4.581, 20.614], [3.779, 9.131, 16.39], [9.369, 10.262, 19.11], [1.212, 0.909, 17.794], [8.622, 7.293, 13.453], [3.323, 4.625, 13.171], [5.911, 10.0, 15.638], [5.432, 4.87, 13.438], [7.042, 3.0, 12.25], [4.419, 8.256, 11.436], [1.916, 1.639, 20.534], [9.244, 8.376, 21.077]]}, "structure_after_r2SCAN": {"cell_angstrom": [10.5, 10.5, 30.0], "elements": "Si O Si O Si O Si Si O O O Si O Si O O O Si O O O O Si O Si O O O O Si O O O O O O Si Si Si Si Si O O O O O Si O O O O O O O O O Si O O O Si Si O O O Si O Si O O Si Si O O Hf Hf O O Hf O Hf O O O O Hf Hf O Hf O Hf O O Hf O O O O O Hf O Hf O O O O Hf O O O O Hf O O Hf O O Hf Hf O O Hf O Hf Hf O Hf O O O Hf O O O Hf O O O O O O Hf Hf O W O W O W O Ce O O O O O O O O W O O O O Ce Ce O O O Ce O O", "tags": "0101000011111101111111011001100100101110100001111000001000010100110100101212211221211221122211122111212111112212111122111222121212212212221212221111111111111111111111111111", "positions_angstrom": [[3.743, 9.258, 7.183], [5.23, 1.554, 10.885], [0.996, 9.025, 6.341], [2.9, 2.366, 10.134], [5.669, 6.847, 7.349], [3.729, 0.395, 7.396], [1.188, 6.043, 6.022], [9.689, 3.949, 5.791], [9.275, 9.395, 14.624], [8.025, 9.539, 12.453], [9.926, 3.65, 12.167], [8.708, 0.983, 9.2], [0.506, 8.149, 13.338], [0.392, 4.679, 11.378], [6.398, 7.084, 8.774], [4.312, 6.685, 16.026], [3.233, 0.177, 11.707], [8.634, 0.025, 13.675], [0.178, 4.509, 9.792], [8.608, 9.983, 9.831], [1.907, 4.404, 11.69], [0.917, 1.596, 11.52], [3.985, 4.706, 6.143], [7.594, 0.913, 14.48], [2.192, 1.079, 10.767], [5.349, 4.508, 5.218], [6.988, 3.467, 7.051], [9.016, 1.932, 10.452], [4.338, 3.961, 16.985], [10.188, 5.199, 8.456], [9.614, 4.097, 7.418], [6.056, 9.368, 10.688], [8.946, 6.193, 8.741], [3.477, 3.138, 6.382], [0.054, 6.238, 11.814], [4.702, 2.614, 8.464], [4.449, 1.194, 12.273], [7.628, 9.22, 10.868], [4.48, 2.727, 10.049], [4.295, 1.884, 7.079], [9.918, 2.081, 11.785], [2.595, 9.152, 6.034], [4.532, 5.652, 7.394], [8.241, 4.316, 5.085], [0.747, 9.041, 7.952], [4.888, 4.109, 10.804], [1.203, 7.402, 12.07], [8.071, 7.635, 10.765], [1.409, 8.19, 10.585], [8.18, 1.117, 6.047], [0.695, 7.567, 5.675], [9.844, 1.242, 8.056], [0.072, 10.287, 5.853], [0.232, 5.026, 5.204], [1.746, 0.078, 9.606], [2.716, 5.594, 5.618], [6.854, 4.629, 5.9], [5.634, 1.477, 6.267], [7.288, 1.22, 8.458], [7.866, 5.506, 12.864], [9.772, 1.103, 6.405], [6.014, 0.79, 14.716], [5.046, 8.304, 6.846], [3.22, 8.6, 8.576], [7.328, 5.09, 10.342], [7.651, 6.486, 9.649], [6.85, 6.189, 6.41], [1.731, 9.035, 9.224], [0.929, 5.877, 7.633], [10.278, 2.436, 5.607], [4.715, 2.399, 16.65], [7.044, 1.832, 6.962], [5.422, 2.212, 15.188], [2.894, 3.266, 22.925], [0.246, 5.186, 19.498], [1.646, 6.757, 24.512], [5.749, 5.012, 24.935], [2.357, 4.506, 15.043], [2.764, 10.28, 20.841], [0.499, 5.008, 24.938], [1.646, 3.26, 24.511], [4.194, 1.35, 21.298], [8.144, 3.259, 22.926], [5.467, 6.714, 19.938], [3.698, 2.422, 12.93], [9.558, 8.508, 23.407], [6.896, 3.26, 24.512], [1.083, 4.964, 17.733], [3.141, 3.269, 20.869], [0.501, 8.508, 24.932], [4.308, 8.512, 23.407], [5.423, 10.261, 23.122], [4.202, 5.013, 21.358], [10.4, 8.515, 19.271], [6.978, 4.602, 20.098], [0.501, 1.51, 24.934], [8.143, 6.763, 22.925], [6.256, 9.939, 20.213], [5.38, 0.366, 13.264], [5.43, 1.179, 19.544], [2.942, 5.013, 24.884], [8.098, 7.026, 17.146], [0.172, 6.756, 23.122], [1.695, 9.001, 18.222], [4.581, 3.153, 19.507], [4.631, 8.316, 13.823], [8.058, 10.388, 20.75], [0.887, 9.95, 20.42], [0.174, 3.26, 23.121], [2.892, 10.259, 22.924], [9.415, 6.825, 15.26], [9.558, 5.008, 23.408], [9.4, 5.071, 21.256], [3.533, 5.885, 18.649], [8.35, 3.359, 20.803], [9.817, 3.247, 19.361], [8.193, 1.513, 24.883], [1.645, 10.258, 24.509], [0.138, 1.36, 19.517], [7.13, 1.805, 20.361], [7.514, 8.149, 18.572], [9.559, 1.51, 23.408], [5.75, 1.51, 24.937], [6.894, 6.761, 24.51], [2.699, 5.438, 16.764], [2.943, 8.51, 24.882], [3.16, 6.595, 20.562], [2.942, 1.512, 24.877], [3.605, 10.633, 18.946], [8.19, 5.011, 24.88], [4.308, 5.011, 23.408], [3.42, 1.395, 16.614], [8.194, 8.511, 24.884], [8.142, 10.262, 22.926], [5.387, 4.941, 18.778], [5.422, 3.26, 23.123], [2.893, 6.76, 22.925], [5.751, 8.513, 24.934], [2.691, 6.911, 12.4], [0.17, 10.259, 23.122], [3.636, 8.503, 21.171], [4.31, 1.51, 23.406], [6.896, 10.26, 24.513], [5.422, 6.762, 23.12], [2.528, 10.365, 17.364], [9.99, 8.435, 17.09], [6.448, 4.538, 11.973], [9.374, 6.562, 18.857], [0.372, 8.373, 15.486], [5.785, 1.777, 17.692], [7.467, 6.863, 20.421], [1.587, 7.142, 15.846], [5.566, 6.701, 11.639], [9.563, 1.106, 12.991], [1.176, 7.087, 20.019], [6.879, 5.582, 17.6], [1.365, 9.846, 15.681], [9.439, 1.493, 21.304], [6.839, 7.639, 15.527], [5.059, 8.242, 15.514], [1.842, 4.735, 20.592], [3.724, 9.131, 16.543], [9.262, 10.396, 19.119], [1.148, 1.014, 17.805], [8.547, 7.266, 13.461], [3.296, 4.521, 13.268], [5.802, 10.031, 15.674], [5.441, 4.817, 13.452], [7.05, 2.969, 12.231], [4.415, 8.189, 11.512], [1.806, 1.797, 20.506], [9.076, 8.539, 21.049]]}, "run_times": ["melt and quench of 2 cells with the learned potential PET-MAD, 64 runs (172 atoms): 3,196 to 5,453 s each on 4 vCPUs (AMD EPYC).", "r²SCAN relaxation, 128 runs (172 atoms): 432 to 8,788 s each on 16 vCPUs (AMD EPYC, Intel Xeon).", "HSE06 single point, 4 runs (172 atoms): 599 to 1,943 s each on 16 vCPUs (AMD EPYC, Intel Xeon)."]}